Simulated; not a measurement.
{"formula": "Y3Fe5O12", "space_group": "Ia-3d", "property": "relaxed structure and ground state", "method": {"name": "PBE+D3", "program": "dft", "in_general": "The crystal is relaxed with density functional theory in a plane-wave PAW code, using PBE+D3, with spin. That is PBE, a GGA functional, with the D3(BJ) correction for dispersion forces. DFT starts from a learned potential's guess (PET-MAD or PET-OMat) where that lies near the starting structure, and from the starting structure too where the guess goes far. A few collinear magnetic orders are tried wherever a moment survives, and the relaxation keeps the starting symmetry unless such an order lowers it. All this is at 0 K, for perfectly ordered crystals, without zero-point energy, spin–orbit coupling or a Hubbard U."}, "caution": "Some of these results are doubtful; see the notes after them.", "values": {"volume_Å3_per_atom": 11.75, "density_g_per_cm3": 5.21, "formation_energy_eV_per_atom": -2.215, "band_gap_eV": 0.62, "least_direct_gap_eV": 0.73, "magnetic_order": "ferrimagnetic", "net_spin_moment_μB_per_formula_unit": 5.0, "largest_atomic_spin_moment_μB": 3.51}, "structure": {"cell": {"a": 12.343}, "sites": [["Y", "24c", 0.125, 0, 0.25], ["Fe", "16a", 0, 0, 0], ["Fe", "24d", 0.375, 0, 0.25], ["O", "96h", 0.0274, 0.0569, 0.6503]], "relaxed_in": "PBE+D3", "starting_structure": "a measured one from the Crystallography Open Database", "before_relaxation": {"space_group": "Ia-3d", "cell": {"a": 12.375}, "sites": [["Y", "24c", 0.125, 0, 0.25], ["Fe", "16a", 0, 0, 0], ["Fe", "24d", 0.375, 0, 0.25], ["O", "96h", 0.0269, 0.057, 0.6501]]}}, "measured": ["Measured at an unlisted temperature: a = 12.375 Å (Nakatsuka et al., Acta Crystallographica B, 1995; COD 2101364). The relaxed volume is 0.8% smaller. In the measured cell, the relaxed fractional coordinates put every atom within 0.01 Å of its measured place."], "notes_on_the_results": {"notes": ["Relaxed Y₃Fe₅O₁₂: space group Ia-3d, 80 atoms in the primitive cell, 11.75 Å³ per atom, 5.21 g/cm³", "Neighbours: Y has 8 O (4 at 2.36 and 4 at 2.43 Å). Fe1 has 6 O at 2.01 Å [FeO₆ octahedron, angles 84 to 96°]. Fe2 has 4 O at 1.86 Å [FeO₄ tetrahedron, angles 99 to 115°]. O has 2 Fe at 1.86 and 2.01 Å (126° apart) and 2 Y at 2.36 and 2.43 Å. The shortest Y–Fe distance is 3.09 Å, Fe–Fe 3.45 Å and Y–Y 3.78 Å.", "Formation energy: −2.215 eV per atom, from hcp Y (space group P6_3/mmc), ferromagnetic bcc Fe (space group Im-3m) and O₂ molecules.", "Magnetism: ferrimagnetic, with a net moment of 5.00 μB per formula unit (μ₀M = 0.248 T). Spins are opposed in all of the Fe1–Fe2 pairs at 3.45 Å and in none of the Fe2–Fe2 pairs at 3.78 Å. The moments within atomic spheres, whose radii are about 0.4 of each atom's shortest bond and so grow with it, are Fe1 −3.51, Fe2 3.29, O 0.08 μB.", "This is the lowest state found from 86 collinear starts. On one structure close to the final one, rougher runs with fewer k-points give the states these energies in meV per Fe, by the share of pairs that are opposed: this order (all of Fe1–Fe2 at 3.45 Å and none of Fe2–Fe2 at 3.78 Å), −354; 5/6 of Fe1–Fe2 at 3.45 Å and 1/4 of Fe2–Fe2 at 3.78 Å, −300; half of Fe1–Fe2 at 3.45 Å and all of Fe2–Fe2 at 3.78 Å, −165; parallel (1.5 to 3.3 μB on Fe), 0. With each relaxed and with the full k-points, this state lies 265 meV per Fe below parallel spins. The list leaves out further states, from −135 up. In the list, the state at 0 is a metal.", "Parallel spins stay a metal, where this order has a gap. They may have missed a filling of the orbitals that would give them one too, so the difference between the two may not be a coupling of the spins, and isn't counted as one.", "Band gap (PBE+D3): 0.62 eV, from the top of the valence bands at Γ in the majority spin to the bottom of the conduction bands at Γ in the other. The least direct gap within one spin is 0.73 eV, at Γ."], "on_the_method": {"caveats": ["Parallel spins stay a metal, where this order has a gap. They may have missed a filling of the orbitals that would give them one too, so the difference between the two may not be a coupling of the spins, and isn't counted as one."]}}, "run_times": {"this_calculation": ["The learned potential PET-OMat, first guess at the structure, which DFT may not use (80 atoms): 10 s on 4 vCPUs (Intel Xeon).", "PBE+D3 single point, 93 runs (spin-polarised): from 17 s to 28 min (both of those: 80 atoms, 3×3×3 k-mesh, light settings) on 16 vCPUs, summing to 6.8 h.", "PBE+D3 single point (80 atoms, 3×3×3 k-mesh, light settings): 31 s on 4 vCPUs (Intel Xeon).", "PBE+D3 single point, 4 runs (80 atoms, 3×3×3 k-mesh, spin-polarised, light settings): 5.8 to 13 min each on 32 vCPUs (Intel Xeon), summing to 40 min.", "PBE+D3 relaxation, 2 runs (80 atoms, spin-polarised, 8 steps): 12 min (4×4×4 k-mesh) and 91 min (3×3×3 k-mesh) on 32 vCPUs.", "PBE+D3 relaxation, 8 runs (80 atoms, spin-polarised): from 3.0 min (4×4×4 k-mesh, 2 steps) to 23 min (4×4×4 k-mesh, 8 steps) on 16 vCPUs, summing to 92 min.", "PBE+D3 single point, with its SCF unconverged, 2 runs (80 atoms, spin-polarised, light settings): 4.6 min (32 k-points) and 21 min (3×3×3 k-mesh) on 16 vCPUs.", "PBE+D3 relaxation, with its SCF unconverged (80 atoms, 3×3×3 k-mesh, spin-polarised): 11 min on 16 vCPUs (AMD EPYC).", "PBE+D3 single point with band energies, 3 runs (80 atoms, 4×4×4 k-mesh, spin-polarised): from 80 s (bands at 2 k-points) to 4.7 min (bands at 22 k-points) on 16 vCPUs, summing to 7.7 min.", "s-dftd3, D3 dispersion energies at several volumes (80 atoms): 2 s on 4 vCPUs (AMD EPYC).", "Together these used 222 vCPU-hours."]}}